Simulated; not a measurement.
{"formula": "TlInAl2Br8", "space_group": "R-3", "property": "relaxed structure and formation energy", "method": {"name": "r²SCAN+rVV10", "program": "our DFT code"}, "notes": ["A learned potential took the relaxation's first steps, and DFT finished it. No distortion of lower symmetry was looked for, except any that an order of spins or orbitals brings, so the crystal may be unstable against one.", "The values with spin–orbit coupling rest on a further run, with no atom moved. All the others leave it out. In our tests on six compounds, our DFT code and VASP differed by 0.01 eV per atom on average in the coupling's effect on the formation energy.", "The hull is built from a list of measured and predicted phases of these elements, in the same method. Most of those were relaxed by a learned potential and then loosely by DFT, which in a few left the potential's cell as it was.", "Without spin–orbit coupling, which lowers free atoms of Tl, Pb, Bi and Po, the cohesive energy is too high.", "A label such as Br1 counts that element's sites, in the structure's order.", "The formation energy is relative to hcp Tl, fcc In, fcc Al and solid Br₂.", "Our list of phases has no other structure of this formula, so none was compared.", "Without spin–orbit coupling, the gap in r²SCAN+rVV10 of a halide of Tl or Pb is typically about 10% too narrow.", "With spin–orbit coupling a gap in r²SCAN+rVV10 is usually too narrow, so it needn't be nearer the real one than the gap without."], "structure": {"cell": {"a": 6.988, "c": 28.116}, "sites": [["Tl", "3a", 0, 0, 0], ["In", "3b", 0, 0, 0.5], ["Al", "6c", 0, 0, 0.2594], ["Br", "6c", 0, 0, 0.3409], ["Br", "18f", -0.0066, 0.3953, 0.4351]], "relaxed_in": "r²SCAN+rVV10", "before_relaxation": {"source": "a calculated one from the Alexandria database", "space_group": "R-3", "cell": {"a": 7.166, "c": 29.969}, "sites": [["Tl", "3a", 0, 0, 0], ["In", "3b", 0, 0, 0.5], ["Al", "6c", 0, 0, 0.2586], ["Br", "6c", 0, 0, 0.3357], ["Br", "18f", 0.0014, 0.3916, 0.434]]}}, "values": {"formation_energy_eV_per_atom": -1.148, "energy_above_hull_meV_per_atom": 15, "cohesive_energy_eV_per_atom": 3.18, "band_gap_eV": 3.84, "gap_is_direct": false, "least_direct_gap_eV": 3.9, "density_g_per_cm3": 4.24, "volume_Å3_per_atom": 33.03, "magnetic_order": "none", "formation_energy_with_spin_orbit_eV_per_atom": -1.127, "band_gap_with_spin_orbit_eV": 3.41, "least_direct_gap_with_spin_orbit_eV": 3.41, "dimensions_of_bonding": 3, "is_polar": false, "nearest_neighbours_Å": {"Al–Br": 2.29, "In–Br": 3.33, "Tl–Br": 3.55}, "neighbours": {"Tl": "12 Br (6 at 3.55 and 6 at 4.04 Å)", "In": "6 Br at 3.33 Å [InBr₆ octahedron]", "Al": "4 Br (1 at 2.29 and 3 at 2.31 Å) [AlBr₄ tetrahedron]", "Br1": "1 Al at 2.29 Å and 3 Tl at 4.04 Å", "Br2": "1 Al at 2.31 Å, 1 In at 3.33 Å and 1 Tl at 3.55 Å"}, "lowest_mixture_of_other_formulas": [{"formula": "InAlBr4", "space_group": "P2/c", "share_of_atoms": 0.5, "formation_energy_eV_per_atom": -1.118, "structure_is_from": "the Materials Project"}, {"formula": "TlAlBr4", "space_group": "P2/c", "share_of_atoms": 0.5, "formation_energy_eV_per_atom": -1.209, "structure_is_from": "the Materials Project"}], "energy_above_that_mixture_meV_per_atom": 15}, "notes_on_the_results": {"notes": ["Through its 12 Br, Tl shares edges with 6 Tl and 6 Al, and corners with 6 In. Through its 6 Br, In shares corners with 6 Tl and 6 Al. Through its 4 Br, Al shares edges with 3 Tl, and corners with 3 In.", "No moments survive from a start with parallel spins.", "The band gap is indirect, from a point near k = (0.14, 0, 0) to the zone-boundary point k = (0, 0, 1.5). The least direct gap lies at a point near k = (0.01, 0.23, 0.24). Here k is in the reciprocal axes of the conventional cell."], "on_the_method": {"known_error": "On compounds with a large volume per atom in our tests, it missed measured formation enthalpies by 0.06 eV per atom and volumes by 1.7% on average. Its competing phases and elements may have used any of our builds. Put on one zero, their energies agreed within 0.13 meV per atom in nine of ten, but about one magnetic run in fifty ended in another state."}}, "run_times": {"relaxation_and_ground_state": ["The learned potential PET-MAD, first guess at the structure, which DFT may not use (12 atoms): 19 s on 4 vCPUs (AMD EPYC).", "Our DFT code, r²SCAN+rVV10 single point, 2 runs (12 atoms, 25 k-points): 4 s and 5 s (spin-polarised) on 4 vCPUs (AMD EPYC).", "Our DFT code, r²SCAN+rVV10 relaxation, 2 runs (12 atoms): 6 s (108 k-points, 2 steps) and 13 s (25 k-points, 6 steps) on 16 vCPUs (Intel Xeon).", "Our DFT code, r²SCAN+rVV10 single point with band energies, 3 runs (12 atoms, 25 k-points): from 6 s (bands at 34 k-points) to 11 s (bands at 52 k-points) on 16 vCPUs (Intel Xeon), summing to 23 s.", "Our DFT code, r²SCAN+rVV10+SOC single point with band energies, 2 runs (12 atoms, 25 k-points): 9 s (bands at 11 k-points) and 12 s (with a search for the band edges over many further k-points) on 16 vCPUs (Intel Xeon).", "Together these used 19 vCPU-minutes."]}}